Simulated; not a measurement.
{"formula": "C19H12ClF3O3", "space_group": "P-1", "property": "band gap", "method": {"name": "HSE06, without phonons or spin–orbit coupling, but for the values that name the coupling", "program": "dft", "known_error": ""}, "notes": ["HSE06's band edges were sought on its k-mesh, at points where the ground state's bands lie at or near their edges, and where its own levels pointed to a narrower gap. So a place that symmetry doesn't fix is usually taken from those bands, and is only rough.", "Coordinates of k are in the reciprocal axes of the conventional cell."], "values": {"band_gap_eV": 2.86, "gap_type": "indirect", "valence_top_at": "zone-boundary point k = (0.5, 0, 0)", "conduction_bottom_at": "Γ", "least_direct_gap_eV": 2.92, "least_direct_gap_at": "near k = (0.33, 0, −0.23)", "band_gap_with_spin_orbit_eV": 2.86}, "structure": {"cell": {"a": 7.941, "b": 9.191, "c": 12.078, "alpha": 89.63, "beta": 112.01, "gamma": 105.02}, "sites": [["C", "2i", 0.0918, 0.2152, 0.233], ["C", "2i", 0.1187, 0.1995, 0.1428], ["C", "2i", 0.1488, 0.6425, 0.3421], ["C", "2i", 0.1518, 0.1779, 0.0346], ["C", "2i", 0.1751, 0.6382, 0.2353], ["C", "2i", 0.1795, 0.7865, 0.5268], ["C", "2i", 0.2009, 0.7804, 0.4093], ["C", "2i", 0.2381, 0.2069, 0.8313], ["C", "2i", 0.2514, 0.3346, 0.8991], ["C", "2i", 0.2549, 0.7713, 0.1951], ["C", "2i", 0.2671, 0.6298, 0.0239], ["C", "2i", 0.2792, 0.9145, 0.3703], ["C", "2i", 0.2762, 0.2214, 0.7281], ["C", "2i", 0.2916, 0.7711, 0.0829], ["C", "2i", 0.3046, 0.4814, 0.8635], ["C", "2i", 0.3058, 0.9093, 0.2637], ["C", "2i", 0.3162, 0.6217, 0.9265], ["C", "2i", 0.3296, 0.3648, 0.6935], ["C", "2i", 0.3456, 0.4929, 0.7601], ["H", "2i", 0.0206, 0.1148, 0.9617], ["H", "2i", 0.0688, 0.2284, 0.3134], ["H", "2i", 0.0881, 0.539, 0.3731], ["H", "2i", 0.132, 0.5294, 0.1842], ["H", "2i", 0.1992, 0.0948, 0.8584], ["H", "2i", 0.2196, 0.527, 0.0588], ["H", "2i", 0.2573, 0.115, 0.0505], ["H", "2i", 0.2651, 0.122, 0.6755], ["H", "2i", 0.3192, 0.0221, 0.423], ["H", "2i", 0.3683, 1.0118, 0.2326], ["H", "2i", 0.3796, 0.8335, 0.9364], ["H", "2i", 0.3882, 0.6039, 0.7325], ["O", "2i", 0.2164, 0.3249, 0.0003], ["O", "2i", 0.3481, 0.8955, 0.0454], ["O", "2i", 0.3799, 0.748, 0.8833], ["Cl", "2i", 0.3769, 0.3833, 0.5641], ["F", "2i", 0.0831, 0.653, 0.5475], ["F", "2i", 0.0884, 0.8891, 0.5351], ["F", "2i", 0.3491, 0.8274, 0.62]], "relaxed_in": "r²SCAN+rVV10", "starting_structure": "a measured one from the Crystallography Open Database"}, "ground_state": {"method": "r²SCAN+rVV10", "program": "dft", "energy_above_hull_meV_per_atom": 324, "band_gap_eV": 2.2, "magnetic_order": "none"}, "notes_on_the_results": {"notes": ["Spin–orbit coupling doesn't change the gap in r²SCAN on this structure, and so is taken not to change HSE06's.", "The remaining notes are on the crystal's structure and ground state.", "Its volume ends 8% smaller than in the measured structure from which it began. The calculation leaves out thermal and zero-point expansion."]}, "run_times": {"this_property": ["HSE06 single point with band energies (76 atoms, 12 k-points, bands at 7 k-points): 26 s on 32 vCPUs (AMD EPYC).", "r²SCAN single point, 2 runs (76 atoms): 7 s (12 k-points) and 63 s (60 k-points) on 16 vCPUs (Intel Xeon).", "r²SCAN single point with band energies, 3 runs (76 atoms, 12 k-points): from 8 s (bands at 15 k-points) to 34 s (bands at 69 k-points) on 16 vCPUs, summing to 67 s.", "r²SCAN+SOC single point with band energies (76 atoms, 12 k-points, with a search for the band edges over many further k-points): 63 s on 16 vCPUs (Intel Xeon).", "Together these used 67 vCPU-minutes.", "Of these, the runs added for a study of the band edges with spin–orbit coupling (methods run: r²SCAN, r²SCAN+SOC) used 53 vCPU-minutes.", "A calculation may also rest on runs that weren't added for it."]}}